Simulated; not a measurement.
{"formula": "Zn", "space_group": "R-3m", "property": "relaxed structure and formation energy", "method": {"name": "r²SCAN", "program": "dft", "known_error": "On elements in our tests, it missed measured volumes by 1.5% on average. Its competing phases and elements may have used any of our builds. Put on one zero, their energies agreed within 0.13 meV per atom in nine of ten, but about one magnetic run in fifty ended in another state."}, "notes": ["The hull is built from a list of measured and predicted phases of these elements, in the same method. Most of those were relaxed by a learned potential and then loosely by DFT, which in a few left the potential's cell as it was.", "The states at the Fermi level are averaged over about 0.1 eV.", "A label such as Zn1 counts that element's sites, in the structure's order.", "The formation energy is relative to hcp Zn.", "The relaxed crystal is itself among the listed phases, one from the Materials Project."], "structure": {"cell": {"a": 2.593, "c": 22.573}, "sites": [["Zn", "3a", 0, 0, 0], ["Zn", "6c", 0, 0, 0.2217]], "relaxed_in": "r²SCAN", "before_relaxation": {"source": "a calculated one from the Open Quantum Materials Database", "space_group": "R-3m", "cell": {"a": 2.74, "c": 20.428}, "sites": [["Zn", "3a", 0, 0, 0], ["Zn", "6c", 0, 0, 0.222]]}}, "values": {"formation_energy_eV_per_atom": 0.007, "energy_above_hull_meV_per_atom": 7, "cohesive_energy_eV_per_atom": 1.46, "band_gap_eV": 0.0, "states_at_fermi_level_per_eV_per_atom": 0.19, "unenhanced_sommerfeld_coefficient_mJ_per_K2_per_mol_of_atoms": 0.44, "density_g_per_cm3": 7.44, "volume_Å3_per_atom": 14.6, "magnetic_order": "none", "dimensions_of_bonding": 3, "is_polar": false, "nearest_neighbours_Å": {"Zn–Zn": 2.59}, "neighbours": {"Zn1": "12 Zn (6 at 2.59 and 6 at 2.93 Å) [cuboctahedron]", "Zn2": "12 Zn (6 at 2.59, 3 at 2.90 and 3 at 2.93 Å) [anticuboctahedron]"}}, "measured": ["Measured on Zn (P63/mmc): Sommerfeld coefficient 0.64 mJ/(K² mol of atoms) (from the heat capacity).", "Measured on Zn (P63/mmc): Sommerfeld coefficient 0.657 mJ/(K²·mol of atoms) (low-temperature heat capacity).", "Measured on Zn (hexagonal, P63/mmc): Sommerfeld coefficient 0.65 mJ/(K²·mol of atoms).", "Measured on Zn (P63/mmc): band gap 0 eV (a metal, no gap).", "Measured on Zn (phase not stated): band gap 0 eV (a metal, no gap).", "Measured on Zn (P63/mmc): cohesive energy 130.4 kJ/mol (heat of sublimation).", "Measured on Zn (hcp, P63/mmc): cohesive energy 1.35 eV per atom (0 K).", "Measured on Zn (P63/mmc): cohesive energy 31.19 kcal/mol (heat of atomization).", "Measured on Zn (P63/mmc): density 7130 kg/m³ (293 K).", "Measured on Zn (hcp, P63/mmc): density 7.14 g/cm³ (293 K).", "Measured on Zn (distorted hcp, P63/mmc): density 7.14 g/cm³ (298 K).", "Measured on Zn (P63/mmc): volume 15.21 Å³/atom (diffraction)."], "notes_on_the_results": {"notes": ["DFT reaches this structure both by itself and after a learned potential has taken the relaxation's first steps. No distortion of lower symmetry was looked for, except any that an order of spins or orbitals brings, so the crystal may be unstable against one.", "Another structure of this formula, a measured one (COD 9008522) in space group P6_3/mmc, lies 7 meV per atom below the crystal. That structure has a formation energy of 0.000 eV per atom and 14.3 Å³ per atom, and is listed with 2 atoms in its primitive cell. On its own mesh of k-points, that structure's gap is zero in r²SCAN.", "No lower state came from starting with parallel spins."]}, "run_times": {"relaxation_and_ground_state": ["The learned potential PET-MAD, first guess at the structure, which DFT may not use (3 atoms): 12 s on 4 vCPUs (AMD EPYC).", "r²SCAN single point, 4 runs (3 atoms): from 4 s (800 k-points, light settings) to 9 s (256 k-points, spin-polarised) on 4 vCPUs (Intel Xeon), summing to 23 s.", "r²SCAN relaxation, 3 runs (3 atoms): from 6 s (1,024 k-points, 2 steps) to 6 s (432 k-points, 2 steps) on 4 vCPUs (Intel Xeon), summing to 18 s.", "r²SCAN relaxation (3 atoms, 5,776 k-points, 14 steps): 30 s on 16 vCPUs (Intel Xeon).", "r²SCAN single point with band energies (3 atoms, 1,024 k-points, bands at 495 k-points): 9 s on 4 vCPUs (Intel Xeon).", "Together these used 12 vCPU-minutes."]}}